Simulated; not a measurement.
{"formula": "VMo2CoP4", "space_group": "P-3m1", "property": "relaxed structure and formation energy", "method": {"name": "r²SCAN", "program": "dft", "known_error": "On magnetic metals in our tests, it missed measured formation enthalpies by 0.08 eV per atom and volumes by 2% on average. Its competing phases and elements may have used any of our builds. Put on one zero, their energies agreed within 0.13 meV per atom in nine of ten, but about one magnetic run in fifty ended in another state."}, "notes": ["A learned potential took the relaxation's first steps, and DFT finished it. No distortion of lower symmetry was looked for, except any that an order of spins or orbitals brings, so the crystal may be unstable against one.", "The hull is built from a list of measured and predicted phases of these elements, in the same method. Most of those were relaxed by a learned potential and then loosely by DFT, which in a few left the potential's cell as it was.", "In our tests the cohesive energies of 22 transition metals missed by 0.4 eV per atom on average, and a compound carries its elements' errors in proportion.", "The states at the Fermi level are averaged over about 0.1 eV.", "A label such as P1 counts that element's sites, in the structure's order.", "Our list of phases has no other structure of this formula, so none was compared.", "r²SCAN puts the magnetic metals Cr, Fe and Co too low in energy beside many of their compounds, so one that has been made can seem unstable, most of all where that element is among its competing phases. In our tests, the formation energies of CoSb, Co₂P, Zr₂Co, HfCo₂, FeGe, FeSi and Cr₃Si lay about 0.1 to 0.2 eV per atom above measured ones, but those of Pt's alloys with Cr or Fe (CrPt₃, FePt, FePt₃ and Fe₃Pt) lay about as far below.", "r²SCAN can give a metal moments that are too large, or that the real one lacks, and can choose the wrong order."], "structure": {"cell": {"a": 3.259, "c": 11.813}, "sites": [["V", "1a", 0, 0, 0], ["Mo", "2c", 0, 0, 0.2641], ["Co", "1b", 0, 0, 0.5], ["P", "2d", "1/3", "2/3", 0.1287], ["P", "2d", "1/3", "2/3", 0.3965]], "relaxed_in": "r²SCAN", "before_relaxation": {"source": "a calculated one from the Open Quantum Materials Database", "space_group": "P-3m1", "cell": {"a": 3.25, "c": 11.852}, "sites": [["V", "1a", 0, 0, 0], ["Mo", "2c", 0, 0, 0.2631], ["Co", "1b", 0, 0, 0.5], ["P", "2d", "1/3", "2/3", 0.1269], ["P", "2d", "1/3", "2/3", 0.3962]]}}, "values": {"formation_energy_eV_per_atom": -0.712, "energy_above_hull_meV_per_atom": 14, "cohesive_energy_eV_per_atom": 4.99, "band_gap_eV": 0.0, "states_at_fermi_level_per_eV_per_atom": 0.44, "unenhanced_sommerfeld_coefficient_mJ_per_K2_per_mol_of_atoms": 1.04, "density_g_per_cm3": 6.51, "volume_Å3_per_atom": 13.58, "magnetic_order": "antiferromagnetic", "kind_of_order_is_decided_in_this_method": true, "net_moment_μB_per_formula_unit": 0.0, "dimensions_of_bonding": 3, "is_polar": false, "nearest_neighbours_Å": {"Co–P": 2.24, "V–P": 2.42, "Mo–P": 2.45}, "neighbours": {"V": "6 P at 2.42 Å, 2 Mo at 3.12 Å and 6 V at 3.26 Å [VP₆ octahedron, angles 85 to 95°]", "Mo": "6 P (3 at 2.45 and 3 at 2.47 Å), 1 Co at 2.79 Å, 1 V at 3.12 Å and 6 Mo at 3.26 Å [MoP₆ trigonal prism]", "Co": "6 P at 2.24 Å and 2 Mo at 2.79 Å [CoP₆ octahedron, angles 87 to 93°]", "P1": "3 V at 2.42 Å and 3 Mo at 2.47 Å", "P2": "3 Co at 2.24 Å and 3 Mo at 2.45 Å"}, "shortest_distances_of_other_pairs_Å": {"Co–Co": 3.26}, "lowest_mixture_of_other_formulas": [{"formula": "MoP", "space_group": "P-6m2", "share_of_atoms": 0.417, "formation_energy_eV_per_atom": -0.709, "structure_is_from": "the Materials Project"}, {"formula": "VCoP", "space_group": "Pnma", "share_of_atoms": 0.25, "formation_energy_eV_per_atom": -0.838, "structure_is_from": "the Materials Project"}, {"formula": "CoP3", "space_group": "Im-3", "share_of_atoms": 0.167, "formation_energy_eV_per_atom": -0.511, "structure_is_from": "the Materials Project"}, {"formula": "VMoP2", "space_group": "P6_3/mmc", "share_of_atoms": 0.167, "formation_energy_eV_per_atom": -0.816, "structure_is_from": "our own calculations"}], "energy_above_that_mixture_meV_per_atom": 14}, "notes_on_the_results": {"notes": ["Through its 6 P, V shares faces with 2 Mo, edges with 6 V, and corners with 12 Mo. Through its 6 P, Mo shares faces with 1 V and 1 Co, edges with 6 Mo, and corners with 6 V and 6 Co. Through its 6 P, Co shares faces with 2 Mo, edges with 6 Co, and corners with 12 Mo.", "The formation energy is relative to bcc V, bcc Mo, ferromagnetic fcc Co (lower in r²SCAN than its usual form) and black P (measured enthalpies usually start from red P or else from white P, which lies higher)."]}, "run_times": {"relaxation_and_ground_state": ["The learned potential PET-OMat, first guess at the structure, which DFT may not use (8 atoms): 14 s on 4 vCPUs (Intel Xeon).", "r²SCAN single point, 5 runs (8 atoms): from 7 s (576 k-points, light settings) to 18 s (576 k-points, spin-polarised, light settings) on 4 vCPUs (AMD EPYC), summing to 52 s.", "r²SCAN single point, 5 runs (16 atoms): from 8 s (288 k-points, light settings) to 30 s (486 k-points, spin-polarised) on 16 vCPUs (AMD EPYC), summing to 96 s.", "r²SCAN relaxation, 4 runs: from 11 s (8 atoms, 450 k-points, 6 steps) to 20 s (16 atoms, 180 k-points, spin-polarised, 5 steps) on 16 vCPUs (AMD EPYC), summing to 63 s.", "r²SCAN single point with band energies (16 atoms, 486 k-points, bands at 256 k-points, spin-polarised): 65 s on 16 vCPUs (AMD EPYC).", "Together these used 64 vCPU-minutes."]}}